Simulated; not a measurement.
{"material": "amorphous As₃₉Ge₉Se₅₂", "nominal_atomic_percent": {"As": 39.0, "Ge": 9.0, "Se": 52.0}, "how_its_cells_were_made": "A learned potential (a NEP) cooled 6 melts of about 100 atoms (starting temperature 1200 K) at 0.7 K/ps, under 0.3 GPa, and another, PET-MAD, annealed them. VASP, in r²SCAN+rVV10 without spin, then relaxed each glass's atoms and volume at 0 K. The melts were cooled under a load, which was chosen to bring six trial glasses near their measured densities. So fast a quench leaves more disorder than a real glass has, and the composition may really crystallise or unmix.", "cell": "Number 2 of 6. One cell's values scatter about the glass's.", "atoms_in_the_cell": {"As": 40, "Ge": 9, "Se": 53}, "structure": {"method": "A learned potential's quench, last relaxed in r²SCAN+rVV10 by our DFT code.", "cubic_cell_side_angstrom": 14.377, "positions_angstrom": {"As": [[12.2, 13.22, 5.72], [2.98, 13.88, 11.42], [9.44, 2.55, 0.3], [8.39, 0.45, 13.86], [12.42, 10.98, 6.72], [4.0, 1.11, 8.21], [13.23, 0.44, 0.12], [8.86, 2.56, 10.93], [7.07, 4.29, 2.47], [3.83, 3.28, 4.92], [6.17, 8.56, 7.02], [7.01, 6.09, 5.14], [10.46, 6.83, 6.93], [5.83, 7.95, 1.99], [0.74, 0.62, 1.84], [6.57, 0.8, 3.42], [5.09, 11.64, 10.4], [12.69, 1.3, 10.91], [10.32, 0.1, 2.86], [12.35, 9.44, 4.69], [5.49, 13.79, 11.57], [12.77, 6.7, 2.31], [7.25, 3.68, 0.03], [8.8, 1.86, 3.76], [6.33, 13.31, 5.11], [11.37, 12.39, 9.45], [2.12, 6.31, 7.64], [9.79, 13.31, 5.04], [12.0, 3.51, 3.6], [11.62, 14.29, 7.9], [9.42, 9.33, 13.12], [2.32, 6.84, 11.68], [4.92, 12.33, 2.55], [2.41, 1.48, 10.11], [9.6, 6.67, 9.25], [6.34, 10.31, 13.64], [14.12, 4.59, 2.76], [11.16, 9.32, 1.5], [4.47, 7.64, 14.25], [11.47, 10.61, 13.74]], "Ge": [[0.78, 3.6, 0.59], [4.73, 4.8, 2.04], [0.53, 9.34, 13.2], [0.53, 3.62, 6.1], [9.14, 9.75, 8.47], [1.82, 12.1, 1.25], [14.31, 5.77, 13.89], [5.45, 3.11, 10.22], [1.15, 9.52, 6.18]], "Se": [[3.44, 2.9, 2.59], [10.99, 5.74, 3.66], [3.0, 12.38, 9.48], [11.54, 11.07, 3.1], [3.57, 2.94, 11.63], [0.11, 5.82, 11.5], [12.73, 9.11, 12.35], [2.74, 14.24, 0.7], [5.51, 6.3, 7.01], [0.47, 12.89, 3.03], [12.84, 2.79, 0.39], [0.1, 0.53, 12.42], [6.3, 8.06, 12.72], [3.96, 13.33, 4.54], [9.11, 12.12, 8.62], [10.4, 3.29, 12.59], [10.33, 3.2, 9.1], [6.56, 11.18, 3.89], [1.08, 7.72, 0.46], [5.9, 2.06, 5.36], [7.78, 6.5, 1.81], [0.35, 11.57, 7.03], [0.82, 4.39, 8.32], [10.74, 8.74, 9.91], [3.4, 9.72, 5.59], [8.8, 9.55, 1.11], [9.49, 8.96, 6.24], [12.68, 2.85, 5.83], [0.28, 9.31, 4.0], [3.4, 10.5, 1.95], [4.37, 11.33, 12.74], [13.76, 0.52, 8.84], [1.85, 9.13, 11.25], [6.1, 0.83, 9.58], [3.49, 6.45, 9.65], [0.45, 8.01, 7.88], [8.07, 11.18, 12.24], [4.6, 3.44, 8.03], [12.0, 6.09, 0.11], [4.24, 6.76, 3.31], [11.48, 5.14, 9.74], [2.02, 1.78, 5.64], [6.22, 1.49, 14.2], [4.2, 5.26, 14.14], [4.22, 9.83, 7.79], [0.51, 11.63, 13.72], [10.93, 14.01, 11.24], [9.4, 1.15, 5.99], [0.93, 5.47, 4.65], [7.13, 8.81, 9.25], [8.89, 5.09, 6.16], [7.23, 4.42, 10.95], [8.84, 13.32, 1.33]]}}, "density": {"method": "The volume that VASP's r²SCAN+rVV10 gave after the learned potential's quench.", "known_error": "It was about 4% under the measured density in 32 chalcogenide glasses and films.", "g_per_cm3": 4.38}, "thermal_conductivity": {"method": "Calculated by the harmonic theory of Allen and Feldman, in r²SCAN+rVV10 without spin, by our plane-wave PAW DFT code. That relaxed the cell's atoms again at its volume, to 0.003 eV/Å, and found its force constants by perturbation theory, at 300 eV and Γ. They were interpolated to 4×4×4 wavevectors, with the long-ranged forces of the Born charges. A mode's diffusivity sums its couplings to the others by the heat flux, and we gave that sum's delta function a Gaussian's standard deviation of 0.39 meV, which is four spacings of the lower half of the modes. The modes have Bose–Einstein statistics, and the structure is frozen at every temperature. Anharmonicity, the long free paths of sound waves, any electrons' heat and a film's interfaces are left out.", "known_error": "It usually reads low, and it failed its check on changes. For about 35 chalcogenide glasses and films at room temperature, it gave a median of about 0.75 of the measured value, and 0.6 to 1.15 for eight in ten. Most bulk selenides read about 0.7, as did Ge₂Sb₂Te₅, the best-measured film, while one laboratory's films and two Te-rich glasses mostly read high. It followed the changes among bulk Ge–Ga–Se glasses, but among like tellurides it did worse than assuming none. Other temperatures are unchecked, and many such glasses soften or crystallise below 600 K.", "at_300_k_w_per_m_k": 0.146, "along_x_y_and_z_at_300_k_w_per_m_k": [0.151, 0.139, 0.147], "by_temperature_w_per_m_k": {"100 K": 0.131, "150 K": 0.139, "200 K": 0.143, "250 K": 0.145, "300 K": 0.146, "400 K": 0.147, "500 K": 0.147, "600 K": 0.147}}, "dielectric_response": {"method": "Perturbation theory in r²SCAN+rVV10 by our DFT code, on one shifted k-point, with the ions' part from the harmonic modes at Γ. One soft mode can dominate that part in a cell.", "known_error": "These weren't checked against measurements, and defect levels in a quenched cell's gap can inflate them. In 99 chalcogenide cells the electronic constant was a median 6% above that of a method in VASP, and the static one 9%.", "electronic_dielectric_constant": 8.56, "static_dielectric_constant": 11.7, "mean_born_charges_e": {"As": 1.08, "Ge": 2.28, "Se": -1.2}}, "run_times": ["r²SCAN+rVV10 relaxation, perturbation theory with a field and Allen–Feldman sums in our DFT code (102 atoms): 1,016 s on 16 vCPUs (AMD EPYC)."]}